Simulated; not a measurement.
{"formula": "Sc6Ir5Zn", "space_group": "Immm", "property": "optical response and colour of a metal", "method": {"name": "r²SCAN", "program": "dft", "known_error": "In our tests on 21 metals, its reflectance near 633 nm missed the measured one by 4 percentage points in the median, but by 19 to 28 in copper, TiN and AuAl₂, and in an earlier test by 38 in VN."}, "notes": ["The spectrum is that of independent particles, without local fields or spin–orbit coupling. The free electrons' damping isn't calculated, but taken as 0.1 eV. The transitions between bands are smeared by 0.1 eV, and their lifetimes, which would smooth peaks and dips, are left out.", "A reflectance is a flat surface's at normal incidence, and the colour is that of its mirror reflection in daylight. They and ε are means over polarisations. The film is free-standing and has that mean ε, and the sunlight is AM1.5G. The sphere is far smaller than the wavelength, and a value for a range is a mean over photon energy. The dip is the lowest clear local minimum from 390 to 750 nm, and its place is only rough.", "The lowest plasmon is taken as the first energy at which ε₁ rises through zero with an ε₂ under 2, or under 5 if that zero is sharp. The strongest peak of energy loss can lie far higher. Over 8 eV ε₁ often grazes zero, so the plasmon can be many eV wide, and another zero could have counted. Its energy hasn't been tested against measurement."], "structure": {"cell": {"a": 4.58, "b": 6.389, "c": 13.775}, "sites": [["Sc", "4g", 0, 0.2465, 0], ["Sc", "8l", 0, 0.2514, 0.3317], ["Ir", "2b", 0, 0.5, 0.5], ["Ir", "4i", 0, 0, 0.1663], ["Ir", "4j", 0.5, 0, 0.3346], ["Zn", "2c", 0.5, 0.5, 0]], "relaxed_in": "r²SCAN", "starting_structure": "a calculated one from the Alexandria database"}, "values": {"unscreened_plasma_energy_of_free_electrons_eV": 3.44, "least_unscreened_plasma_energy_over_polarisations_eV": 3.2, "polarisation_of_plasmon_and_onset": "along a", "lowest_plasmon_eV": 13.08, "interband_onset_eV": null, "reflectance_percent": {"450 nm": 32, "550 nm": 47, "633 nm": 61, "650 nm": 64}, "permittivity_at_633_nm": {"ε1": -7.3, "ε2": 11}, "dip_in_reflectance": {"wavelength_nm": 440, "reflectance_percent": 32}, "interband_ε2": {"0.5 eV": 59, "0.75 eV": 79, "1 eV": 73, "1.25 eV": 40, "1.5 eV": 25, "2 eV": 11, "3 eV": 8.2, "5 eV": 16}, "plasmonic_quality_−ε1/ε2_at_633_nm": 0.66, "colour_CIELAB": {"L*": 75, "a*": 6, "b*": 18, "C*": 19}, "sunlight_absorbed_by_an_opaque_piece_percent": 39, "daylight_through_a_10_nm_film_percent": 42, "width_of_hyperbolic_range_eV": 0.0, "absorption_of_a_small_sphere_in_water_um2_per_um3": {"400 to 700 nm": 22, "700 to 1350 nm": 3.7}, "mean_interband_ε2_from_800_to_2500_nm": 57}, "ground_state": {"method": "r²SCAN", "program": "dft", "energy_above_hull_meV_per_atom": 7, "magnetic_order": "none"}, "notes_on_the_results": {"notes": ["The free electrons' plasma energy is 3.44 eV (3.6 along a, 3.2 along b and 3.6 along c). The plasmon is given for light polarised along a, where the crystal conducts best. That polarisation's ε₁ first rises through zero at 0.45 eV, but with an ε₂ of 78 that is too damped to count as a plasmon. The lowest zero that is sharp, or has little loss, is the plasmon at 13.08 eV.", "Up to 8 eV, the mean ε₂ of the transitions between bands has local peaks of 88 at 0.8 eV and 20 at 4.6 eV. For light polarised along a, the ε₂ of the transitions between bands is already over 1 at 0.3 eV, the lowest energy that is looked at, so no onset is given. A clear window, in which it stays under 1 just above the plasmon, is looked for only where the plasmon lies under 5 eV.", "At 633 nm, depending on the polarisation, it reflects 62% along a, 62% along b and 59% along c, a contrast of 3 points.", "Between 0.5 and 5 eV, a small sphere of it in water absorbs with its most prominent peak at 2.48 eV, where its cross-section for each volume is 28 μm² per μm³ and ε is 0.02 + 7.4i for the polarisation that absorbs most. By 5 eV that cross-section has risen further, to 34. The sphere's plasmon needs ε₁ near −3.5 and a small ε₂.", "From 2.43 eV to 2.59 eV, ε₁ is negative for one polarisation and positive for another, and that is the widest of several such stretches. But to count as hyperbolic it has to be larger in size than ε₂ in both, and no such range is 0.05 eV wide. Within that stretch it comes nearest at 2.50 eV, where ε is 0.26 + 7.3i along a, 0.90 + 8.2i along b and −0.89 + 8.7i along c."]}, "run_times": {"this_property": ["r²SCAN single point with independent-particle optics (12 atoms, 320 k-points, 160-point k-mesh for the optics, 198 bands, k·p interpolation between the k-points): 2.7 min on 4 vCPUs (AMD EPYC)."]}}